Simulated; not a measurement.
{"formula": "Lu2Sn2O7", "space_group": "Fd-3m", "property": "pair of antisites", "of": {"defect": "Lu and Sn on each other's sites", "charge": 0}, "method": {"name": "r²SCAN supercell, relaxed in a fixed cell", "program": "dft", "known_error": "It wasn't checked against measurement; in seven tests a larger cell changed it by up to 0.34 eV, and may change it by more where the two atoms aren't neighbours or leave their sites."}, "notes": ["Two nearby atoms of unlike elements, from among Lu and Sn, were exchanged in a supercell of 88 atoms that repeats every 10.3 Å, and all atoms were relaxed in the fixed cell.", "Only the neutral defect was calculated, though in a crystal with a gap a charged one may cost less.", "The values leave out spin–orbit coupling.", "The remaining notes are on the crystal's structure and ground state.", "The gap in r²SCAN is typically 20 to 30% too narrow, by our tests."], "structure": {"origin_choice": 2, "cell": {"a": 10.3}, "sites": [["Lu", "16c", 0, 0, 0], ["Sn", "16d", 0.5, 0.5, 0.5], ["O", "8a", 0.125, 0.125, 0.125], ["O", "48f", 0.4098, 0.125, 0.125]], "relaxed_in": "r²SCAN", "starting_structure": "a calculated one from the Materials Project"}, "values": {"energy_to_exchange_two_nearby_atoms_eV": 2.65}, "ground_state": {"method": "r²SCAN", "program": "dft", "energy_above_hull_meV_per_atom": 0, "magnetic_order": "none"}, "notes_on_the_results": {"notes": ["The pair is Lu–Sn (3.64 Å), whose exchange takes 2.65 eV.", "The mean distance to the atoms that were nearest to each site goes from 2.40 to 2.34 Å with Sn on Lu's site and from 2.04 to 2.17 Å with Lu on Sn's site. The distances that shorten by 0.4 Å or more, to under 3.6 Å, are 2 O–O from 4.15 to 3.57 Å.", "The crystal's gap in r²SCAN is 3.47 eV, and the swap leaves no level deep in it, and no free electrons or holes. Its filled levels lie up to about 0.2 eV above the valence band.", "A learned potential (PET-OMat) gave DFT its first guess. It also pushed the atoms around this pair to look for other minima, and the lowest that it reached in that way led DFT to the same energy as another starting structure."]}, "run_times": {"this_property": ["The learned potential PET-OMat, relaxations of a supercell with an antisite pair (88 atoms, 1 defect position): 90 s on 16 vCPUs (AMD EPYC).", "r²SCAN relaxation in a fixed cell, 3 runs (88 atoms, 2×2×2 k-mesh): from 2.4 min (5 steps) to 5.1 min (7 steps) on 16 vCPUs (AMD EPYC), summing to 11 min.", "r²SCAN single point, 5 runs (88 atoms): from 99 s (2×2×2 k-mesh, spin-polarised) to 3.0 min (3×3×3 k-mesh) on 16 vCPUs, summing to 11 min.", "r²SCAN single point, 2 runs (22 atoms): 8 s (32 k-points) and 12 s (108 k-points) on 4 vCPUs (AMD EPYC).", "Together these used 6.1 vCPU-hours.", "Its runs, timed or not, include those on the perfect crystal."]}}